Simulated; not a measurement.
{"formula": "Rb2PuO4", "space_group": "I4/mmm", "property": "altermagnetism and spin splitting", "method": {"name": "r²SCAN+U (U = 1 eV on Pu)", "program": "dft", "known_error": "Its classing of a given order agreed with a second analysis for all 137 antiferromagnets in our tests, so it is as sure as the calculated order and structure."}, "notes": ["In the calculated order, spins are opposed in all of the Pu–Pu pairs at 4.36 Å and in none at 6.17 Å. The real crystal's pattern can be another.", "The values leave out spin–orbit coupling.", "The remaining notes are on the crystal's structure and ground state.", "The moments on plutonium are the spins alone, without the orbital moment, which opposes the spin and is usually as large or larger. The real moments on plutonium, and their order, may be quite different, or they may vanish.", "r²SCAN+U can choose the wrong magnetic order, or give one to a crystal that really has none."], "caution": "The crystal's structure or ground state is in some doubt; see the notes after the results.", "structure": {"cell": {"a": 4.361, "c": 13.718}, "sites": [["Rb", "4e", 0, 0, 0.3509], ["Pu", "2a", 0, 0, 0], ["O", "4c", 0, 0.5, 0], ["O", "4e", 0, 0, 0.137]], "relaxed_in": "r²SCAN+U (U = 1 eV on Pu)", "starting_structure": "a calculated one from the Materials Project"}, "values": {"is_altermagnet": false, "largest_spin_moment_within_a_sphere_μB": 1.87}, "ground_state": {"method": "r²SCAN+U", "program": "dft", "energy_above_hull_meV_per_atom": 0, "magnetic_order": "antiferromagnetic"}, "notes_on_the_results": {"notes": ["It isn't an altermagnet, since a translation takes one spin's atoms to the other's, which makes the two spins' bands the same at every k-point. None of the orders that were searched is one.", "The remaining notes are on the crystal's structure and ground state.", "An order of the f orbitals strains the crystal by up to 0.3% and shifts atoms by up to 0.03 Å, which is averaged out in the structure that is given."]}}